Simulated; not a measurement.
{"property": "adsorption energy", "adsorbate": "PH3", "adsorbate_name": "phosphine", "adsorbate_formula": "H3P", "surface": "bare Cu₂O(111)", "series": ["Adsorption of the hydrides of Si, P, S and Cl on bare Cu₂O(111), changing the element", "Adsorption of the hydrides of group 15 on bare Cu₂O(111), changing the element", "Adsorption of PH3 on bare oxides, changing the oxide"], "definition": "The energy of the slab with one adsorbate, less those of the relaxed clean slab and the free adsorbate, so that a negative one means binding. It has no zero-point, thermal or spin–orbit term.", "method": "Plane-wave PAW DFT, with a dipole correction and Gaussian smearing of 0.01 eV, extrapolated to none. r²SCAN+rVV10 relaxed the slabs at a cutoff of 570 eV with the Γ point. rev-vdW-DF2, RPBE-D3, HSE06-D3 and ωB97M-V are self-consistent single points on those structures, at 510 eV (570 for ωB97M-V). D3 is the dftd3 library's, with zero damping for RPBE and Becke–Johnson damping for HSE06. The free adsorbate is in a box, at Γ. The DFT code's cutoffs are the middle of a smooth edge, and its single points have its search for lower electronic states. The slab's runs have no spin, and that with the adsorbate was tested for a magnetic state.", "slab": "The slab was cut from the bulk crystal, with 4 trilayers, of which the lowest 2 are held. Its back is bare and relaxed. Its cell has 32 O and 64 Cu, and one adsorbate on one side, which is 0.81 per nm².", "search": "The learned potential PET-MAD with D3 proposed poses from 80 starts and 48 further moves. DFT took a few steps in 8 trials, and went on to relax 4. The search was for the whole molecule, and didn't look for its reactions, whose products may lie much lower. Starts were put in contact, so a barrier may lie between the gas and a structure here.", "known_errors": "Against 25 measured energies of small molecules on bare MgO, TiO₂ and ZnO, r²SCAN+rVV10 passed our check. It missed them by 0.12 eV on average (20% of their mean), always binding too strongly, and changes between like cases by 0.08 eV (23%). The other methods' errors in the energies were 9% in rev-vdW-DF2, 17% in RPBE-D3, 24% in HSE06-D3 and 19% in ωB97M-V. None of those adsorbates had P, so this case counts as unchecked. In 76 adsorptions of molecules on silicon and, less often, its oxide and nitride, mostly weak ones, the mean differences from our values corrected to CCSD(T) were 8% (0.05 eV) for r²SCAN+rVV10, 10% for rev-vdW-DF2, 12% for ωB97M-V, 15% for RPBE-D3 and 17% for HSE06-D3. In 70 random cases, two searches that were at least as thorough as this one differed by over 0.05 eV in five (by up to 1.2 eV, or about 50%), and in a sixth only one of them found a minimum with the molecule whole. So a lower structure is missed in a few per cent or more. In 25 cases, 1.3 to 2 times the area moved the energy by 0.02 eV on average (1%), and 0.19 at most. In 27 cases on nine crystalline faces, a slab half as thick again moved it by 0.01 eV on average (1%) and 0.08 at most, but on rutile TiO₂(110) the thickness moved it by up to 0.3 eV (12%).", "notes": ["This is the stoichiometric face, whose singly bonded Cu have sunk sideways, 1.6 Å from their sites, and move easily. A face without them may be more stable, and wasn't tried.", "The energies here count from a higher, metastable form."], "doubts": ["Some of these results are doubtful; see the notes after them."], "adsorption_energy_eV": {"r²SCAN+rVV10": -1.63, "rev-vdW-DF2": -1.49, "RPBE-D3": -1.58, "HSE06-D3": -1.74, "ωB97M-V": -1.64}, "agreement": "The 5 functionals agree on the sign. They span 0.25 eV, or 15% of r²SCAN+rVV10's value.", "log10_of_the_desorption_rate_per_s": {"about": "Only an estimate, which takes the binding energy for the barrier. Its prefactor of 1e15 per second is assumed, and could be off by two or three powers of ten. Each 0.1 eV of error in the energy is about another, and r²SCAN+rVV10 mostly binds too strongly, so the true rate is probably higher, and may lie outside the range. A reaction may come first.", "150 °C": {"r²SCAN+rVV10": -4, "range_over_the_functionals": [-6, -3]}, "300 °C": {"r²SCAN+rVV10": 1, "range_over_the_functionals": [0, 2]}}, "in_r²SCAN+rVV10": {"geometry": {"about": "A bond here is a distance within 0.4 Å of the sum of two covalent radii, or 0.3 Å with H.", "binding": "Its P is bonded to 1 Cu of the surface.", "bonds_to_the_surface": {"adsorbate P (which had bonds to 3 H) to surface Cu (which had bonds to 1 O)": {"ang": [2.13], "bond_index_ICOBI": [0.54]}}, "height_of_its_lowest_P_over_the_outermost_O_ang": 1.5, "its_most_changed_bonds_free_and_adsorbed_ang": {"P–H": [[1.419, 1.409], [1.419, 1.411], [1.419, 1.411]]}, "angles_free_and_adsorbed_deg": {"at its bonded P": [[92.8, 92.8, 92.8], [99.1, 99.3, 99.3]]}, "largest_move_in_the_slab_but_for_H_ang": {"Cu": 1.09}, "shortest_distance_to_its_periodic_images_ang": 9.82}, "parts_of_the_energy_eV": {"straining_the_slab": 0.31, "straining_the_adsorbate": 0.07, "joining_the_two_in_those_shapes": -2.01}, "rVV10's_term_within_the_whole_eV": -0.18, "bader_charges_e": {"net_on_the_adsorbate's_atoms": 0.22, "at_its_closest_bonds_before_and_after": {"adsorbate P (which had bonds to 3 H)": [1.52, 1.71], "surface Cu (which had bonds to 1 O)": [0.32, 0.39]}}, "dipole_of_the_free_adsorbate_debye": 0.64, "shift_of_the_vacuum_level_on_adsorption_eV": -0.75, "vibrations": {"about": "Harmonic and unscaled. The slab is fixed but for atoms bonded to the adsorbate (unless 6.5 or more times as heavy as their partner), so some modes are partly the slab's. The zero-point change is with all of it fixed. The adsorbed list has only modes with over 12% of their kinetic energy on the adsorbate. Modes against the surface are rough, and those under 100 cm⁻¹ aren't listed.", "free_per_cm": [2404, 2403, 2392, 1132, 1132, 1000], "adsorbed_per_cm": [2450, 2438, 2428, 1098, 1096, 992, 484, 474, 384, 175], "change_of_zero_point_energy_on_adsorption_eV": 0.09}, "structure": {"about": "In Å, from the slab's nearest atom, with z along the outward normal.", "cell_ang": [[11.965, 0.0, 0.0], [-5.982, 10.362, 0.0], [0.0, 0.0, 26.0]], "adsorbate": ["P 0.06 -0.31 2.10", "H -0.98 0.24 2.89", "H 0.03 -1.64 2.59", "H 1.17 0.17 2.83"], "nearest_atoms_of_the_slab": ["Cu 0.00 0.00 0.00", "Cu 1.68 -2.29 -0.14", "Cu -1.64 -2.22 -0.17", "O 0.00 -3.01 -0.45", "Cu 1.62 2.45 0.10", "O 3.24 -1.78 0.61", "Cu -1.40 2.55 0.11", "Cu 3.35 -0.12 -0.08", "O -3.18 -1.61 0.57", "Cu -3.15 0.06 -0.10", "O 0.14 3.17 0.82"]}}, "orbital_levels_from_the_vacuum_eV": {"about": "A thin slab's edges differ from a thick crystal's, and may be those of either face. An empty level within 1.2 eV of the vacuum is left out.", "r²SCAN+rVV10": {"clean_slab_over_the_whole_zone": {"highest_filled": -5.16, "lowest_empty": -4.29}, "free_adsorbate": {"highest_filled": -6.95}, "with_the_adsorbate_on_the_mesh": {"highest_filled": -4.44, "lowest_empty": -3.54, "shares_of_those_on_the_adsorbate": [0.0, 0.0]}}, "HSE06": {"clean_slab_over_the_whole_zone": {"highest_filled": -5.8, "lowest_empty": -3.76}, "free_adsorbate": {"highest_filled": -7.51}, "with_the_adsorbate_on_the_mesh": {"highest_filled": -5.03, "lowest_empty": -3.0, "shares_of_those_on_the_adsorbate": [0.0, 0.0]}}}, "notes_on_the_results": {"doubts": ["An atom of the slab more than 5 Å from the adsorbate moved by 0.7 Å, so the value may depend on the size of the cell."]}, "runs_below": "They are those on the slab with its adsorbate, and any that ran out of memory. The references' had like inputs, and are left out with their warnings. The first steps were stopped after six on purpose, which the DFT code can call a failure.", "run_times": ["search for poses with the learned potential PET-MAD-S 1.6.0 and D3 (100 atoms): 1,005 s on 16 vCPUs (AMD EPYC).", "r²SCAN+rVV10 first steps from several poses in the DFT code, 2 runs (100 atoms): 276 to 341 s each on 8 vCPUs (AMD EPYC).", "r²SCAN+rVV10 relaxation, 4 runs (100 atoms): 28 to 53 s each on 8 vCPUs (AMD EPYC, Intel Xeon).", "r²SCAN+rVV10 forces at displaced structures, for vibrations, in the DFT code (100 atoms): 1,435 s on 8 vCPUs (AMD EPYC).", "r²SCAN+rVV10 single point, 2 runs (100 atoms): 437 to 511 s each on 8 vCPUs (AMD EPYC, Intel Xeon).", "rev-vdW-DF2 and RPBE single points (100 atoms): 41 s on 8 vCPUs (AMD EPYC).", "HSE06 single point (100 atoms): 14 s on one H200.", "ωB97M-V single point (100 atoms): 26 s on one H200."]}